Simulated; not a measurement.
{"formula": "WO3", "space_group": "Pbcn", "property": "point defect", "of": {"defect": "N on O's site", "site": ["O", "8d", 0.2181, 0.4948, 0.0122]}, "method": {"name": "r²SCAN supercell at one k-point, searched from several starting structures in PBEsol, corrected for its size, and set against HSE06's band edges", "program": "VASP 6.6.1, with our DFT code for the band edges and the permittivity, and pydefect 0.10.1 for the correction", "known_error": "Twenty-four acceptors' levels were 0.26 eV from measured ones on average, and mostly too deep; formation energies were 0.5 eV off for Schottky and Frenkel pairs, nearly all in halides, and a like calculation of neutral oxygen vacancies was 0.8 eV off."}, "notes": ["N₂ and O₂ are taken as no richer than at 1000 K and 1 bar, and all else is at 0 K.", "Each charge's spin was chosen in PBEsol, at a k-point that splits degenerate levels, so a higher one may be the true one. Only the nearest neighbours are listed, so longer bonds may be left out. In such a compound of W, HSE06's gap may be too wide as well as too narrow, and the levels' depths err with it. The edges' error also passes into the formation energies of charged states, and of those with a shallow or localised carrier.", "The remaining notes are on the crystal's structure and ground state.", "A measured crystal that otherwise matches it is reported with a distortion to a lower symmetry, which the calculated one lacks.", "The gap in r²SCAN is typically 20 to 30% too narrow, by our tests."], "values": {"host_band_gap_eV": 2.88, "stable_charges": [1, -1], "transition_levels": [{"charges": "+1/-1", "above_valence_band_eV": 1.64, "below_conduction_band_eV": 1.24}], "formation_energy_with_fermi_level_at_valence_band_top_eV": {"+1": 1.74, "0": 3.56, "-1": 5.02}, "formation_energy_with_fermi_level_in_mid_gap_eV": 3.18, "growth_for_these_energies": {"favours_the_defect": "most", "chemical_potentials_from_elements_at_0_K_eV": {"N": -1.03, "O": -2.29}, "in_equilibrium_with": ["N₂ gas at 1000 K and 1 bar", "solid W₉O₂₆ (structure by analogy)"]}, "unpaired_electrons": {"+1": 2, "-1": 0}, "capture_of_a_carrier": {"charge_before": -1, "captures": "hole", "zero_phonon_line_eV": 1.46, "relaxation_energy_eV": 0.7, "mean_phonon_energy_meV": 69, "huang_rhys_factor": 10.2, "classical_barrier_to_nonradiative_capture_eV": 0.2, "emission_peak_if_radiative_eV": 0.76, "emission_width_at_300_K_eV": 0.56}}, "structure": {"cell": {"a": 7.338, "b": 7.769, "c": 7.58}, "sites": [["W", "8d", 0.2482, 0.2181, 0.0279], ["O", "8d", 0.0004, 0.2206, 0.9655], ["O", "8d", 0.2144, 0.2424, 0.2594], ["O", "8d", 0.2181, 0.4948, 0.0122]], "relaxed_in": "r²SCAN", "starting_structure": "a calculated one from the Materials Project"}, "ground_state": {"method": "r²SCAN", "program": "our DFT code", "energy_above_hull_meV_per_atom": 0, "magnetic_order": "none"}, "notes_on_the_results": {"notes": ["Charges from +1 to −1 were calculated, in a supercell of 64 atoms whose images lie 10.5 Å apart. There, at one mean-value k-point, away from Γ, VASP relaxed ten defect structures with PBEsol, and then, with r²SCAN, the best at each charge that the defect held. A relaxation stops, often at its first step in the second functional, once it is predicted to gain under 4 meV more in the first or 8 meV in the second, and that gain is counted. One that runs out of steps may have up to 50 meV left. The size correction (after Kumagai and Oba) uses a static permittivity of 11 to over 200 by axis. Of three sites it is on the one that is lowest at a charge of −1, by 0.02 and 0.14 eV in PBEsol. Its other charges were started only there, and on another site its levels may differ.", "Aligned by the mean electrostatic potential, HSE06's valence-band top lies 0.68 eV below r²SCAN's, and its conduction-band bottom 0.30 eV above r²SCAN's, whose gap is 1.90 eV with the supercell's settings. These values leave out spin–orbit coupling, which narrows the ground state's gap by 0.07 eV. Unless it is said below, a deep level stays put while those edges move, so its depth changes by that edge's shift.", "The level (+1/−1) takes more than one electron at once (negative U), and there the charge 0 lies 0.18 eV higher.", "At a charge of −1, it has 2 W at 1.73 to 2.09 Å, where O had 2 W at 1.76 to 2.16 Å. At a charge of +1, with two unpaired electrons and 67% of the atoms' spin on one N, it has 2 W at 2.08 to 2.19 Å, where O had 2 W at 1.76 to 2.16 Å.", "At a charge of −1 the defect can capture a hole from the valence-band top, which frees 1.46 eV. The atoms then move, by 2.2 amu^½ Å in mass-weighted distance, and give 0.70 eV to phonons, so the emission peaks at 0.76 eV. Of that relaxation, 0.27 eV is the correction for the cell's size, mostly for the ions' polarisation beyond it. The motion and its forces are only those within the cell. By the forces that set off that motion, the phonons' mean energy is 69 meV, and so the Huang–Rhys factor is 10. That makes the band 0.52 eV wide at half its height in the cold, and 0.56 eV at 300 K. The two states' parabolas cross 0.20 eV up, which is the classical barrier to capture without light. Any error in HSE06's gap passes into these energies. This capture is at the level (0/−1), 1.46 eV above the valence-band top and 1.42 eV below the conduction-band bottom. That isn't among the levels above, since the state at a charge of 0 misses being stable by 0.18 eV where it comes nearest. In that state, with one unpaired electron and 49% of the atoms' spin on one N, it has 2 W at 1.83 to 2.14 Å, where O had 2 W at 1.76 to 2.16 Å. Stiff modes rule the phonons' mean energy, so the Huang–Rhys factor is a lower bound. The hole is taken from its band's edge, though by this method it first traps itself in this crystal, by 0.33 eV, which would lower the zero-phonon line by as much. In our tests in GaN, this method's emission peaks were 0.15 to 0.9 eV too low."]}, "run_times": {"this_property": ["Our DFT code, HSE06 single point (32 atoms, 3×3×3 k-mesh): 70 s on 16 vCPUs (AMD EPYC).", "Our DFT code, r²SCAN single point with band energies (32 atoms, 54 k-points, bands at 4 k-points): 9 s on 16 vCPUs (AMD EPYC).", "Our DFT code, r²SCAN DFPT Γ-point phonons, permittivity and Born charges with their ground state (32 atoms, 36 k-points, further k-points of its own for the field's response): 3.5 min on 16 vCPUs (AMD EPYC).", "Our DFT code, r²SCAN DFPT Γ-point phonons with their ground state (32 atoms, 128 k-points): 3.9 min on 16 vCPUs (AMD EPYC).", "pydefect, finite-size charge corrections, 10 runs: 2 to 4 s each on 4 vCPUs, summing to 25 s.", "Its runs, timed or not, include those on the perfect crystal, and any on an element, but not those behind its hull of competing phases."]}}